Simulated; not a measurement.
{"formula": "Na3Si3N5", "space_group": "P-1", "property": "Bader charges", "method": {"name": "r²SCAN, with Bader's analysis of the density", "program": "our DFT code", "known_error": "In our tests on over 100 crystals, our DFT code's and VASP's mean charges of an element differed by 0.01 e in the median, and by about 0.3 e at most, in perchlorates, where our DFT code's match a calculation with all the electrons."}, "notes": ["Sites are numbered by element in the order of the structure's list, and are given only where an element's atoms differ by 0.05 e or more.", "A Bader charge is not an oxidation state: in a salt it's usually smaller, and in an alloy it also counts how the atoms share the space.", "Our own script averages the atoms' charges, and gives any maximum of the density on a bond between two like atoms of a non-metal or metalloid to those atoms.", "The remaining notes are on the crystal's structure and ground state.", "The gap in r²SCAN is typically 20 to 30% too narrow, by our tests."], "structure": {"cell": {"a": 5.314, "b": 6.717, "c": 7.907, "alpha": 108.32, "beta": 97.86, "gamma": 97.75}, "sites": [["Na", "2i", 0.1482, 0.3345, 0.3953], ["Na", "2i", 0.1551, 0.1182, 0.7185], ["Na", "2i", 0.3346, 0.9299, 0.1194], ["Si", "2i", 0.1927, 0.4559, 0.084], ["Si", "2i", 0.3994, 0.6121, 0.7879], ["Si", "2i", 0.4187, 0.8185, 0.4784], ["N", "2i", 0.1377, 0.5509, 0.8976], ["N", "2i", 0.2771, 0.0156, 0.4251], ["N", "2i", 0.2947, 0.7038, 0.6225], ["N", "2i", 0.3334, 0.2374, 0.0445], ["N", "2i", 0.4309, 0.6104, 0.2747]], "relaxed_in": "r²SCAN", "starting_structure": "a calculated one from the Materials Project"}, "values": {"mean_charges_e": {"Na": 0.85, "Si": 3.14, "N": -2.39}, "charges_of_unlike_sites_e": {"N1": -2.42, "N2": -2.37, "N3": -2.39, "N4": -2.37, "N5": -2.43}, "mean_basin_volumes_Å3": {"Na": 8.5, "Si": 3.5, "N": 18.9}}, "ground_state": {"method": "r²SCAN", "program": "our DFT code", "energy_above_hull_meV_per_atom": 55, "magnetic_order": "none"}, "run_times": {"this_property": ["Our DFT code, r²SCAN single point with Bader charges (22 atoms, 168 k-points): 30 s on 16 vCPUs (Intel Xeon)."]}}